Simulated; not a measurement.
{"formula": "Ta2WFe", "space_group": "Fm-3m", "property": "magnetic ground state among collinear orders", "method": {"name": "r²SCAN", "program": "dft", "known_error": "On metals of V to Ni other than oxides and halides in our tests, it told rightly whether a magnet has a net moment or is an antiferromagnet in 82 of 96, made strong magnets' net moments 14% too large on average, and gave moments to 13 of 22 that have no magnetic order. Its competing phases and elements may have used any of our builds. Put on one zero, their energies agreed within 0.13 meV per atom in nine of ten, but about one magnetic run in fifty ended in another state."}, "notes": ["The moments are spins alone, and a site's is that within a sphere whose radius is about 0.4 of its atom's shortest bond.", "The values with spin–orbit coupling rest on a further run, with no atom moved and the spins started along c. All the others leave it out.", "r²SCAN puts the magnetic metals Cr, Fe and Co too low in energy beside many of their compounds, so one that has been made can seem unstable, most of all where that element is among its competing phases.", "Plain r²SCAN's moments in the antiferromagnetic metals that we tested were about right where the measured ones are large, but 1 to 2 μB too high where those are about 2 μB or less. Plain r²SCAN also gives moments, small or large, to many metals that have no magnetic order."], "caution": "Some of these results are doubtful; see the notes after them.", "values": {"magnetic_order": "antiferromagnetic", "kind_of_order_is_decided_in_this_method": false, "net_moment_μB_per_formula_unit": 0.0, "site_moments_μB": {"W": [0.06, -0.06], "Fe": [1.66, -1.66]}, "with_spin_orbit": {"sizes_of_spin_moments_μB": {"Fe": 1.71}}, "without_it_on_the_same_k_points": {"sizes_of_spin_moments_μB": {"Fe": 1.69}}, "list_of_orders": [{"order": "the ground state's order (spins opposed in 2/3 of the Fe–Fe pairs at 4.47 Å and none at 6.32 Å)", "energy_meV_per_magnetic_atom": -0.2}, {"order": "parallel spins (2.1 μB on Fe)", "energy_meV_per_magnetic_atom": 0}, {"order": "spins opposed in 2/3 of the Fe–Fe pairs at 4.47 Å and 1/3 at 6.32 Å", "energy_meV_per_magnetic_atom": 25}, {"order": "spins opposed in half of the Fe–Fe pairs at 4.47 Å and all at 6.32 Å (1.0 μB on Fe)", "energy_meV_per_magnetic_atom": 101}]}, "structure": {"cell": {"a": 6.302}, "sites": [["Ta", "8c", 0.25, 0.25, 0.25], ["W", "4a", 0, 0, 0], ["Fe", "4b", 0.5, 0.5, 0.5]], "relaxed_in": "r²SCAN", "starting_structure": "a calculated one from the Alexandria database"}, "ground_state": {"method": "r²SCAN", "program": "dft", "energy_above_hull_meV_per_atom": 87}, "notes_on_the_results": {"notes": ["By their coarse meshes of k-points, the list's energies can be several meV off.", "The magnetic order is undecided, since the lowest states are too close to rank with confidence. One of them has a net moment of 1.1 μB per formula unit, and the values are for another. Spins are opposed in 2/3 of the Fe–Fe pairs at 4.46 Å and in none at 6.30 Å. The spins form alternating (100) layers, 3.2 Å apart.", "This is the lowest state found from eight collinear starts. The list's distances and energies, per Fe, are from rougher runs with fewer k-points, on the structure relaxed from parallel spins. With the two compared states relaxed and with the full k-points, this state lies 3.2 meV per Fe below parallel spins. The list leaves out the state without moments, which lies at +115."]}}